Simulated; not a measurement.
{"formula": "YRhSn2", "space_group": "Cmcm", "property": "plasma frequency and Fermi velocity", "method": {"name": "r²SCAN", "program": "The DFT code and BoltzTraP2 26.3.1", "known_error": "In our tests on 28 metals, its plasma frequencies missed the measured ones by 13% in the median and were mostly too high, most of all in the magnets Fe and FeSn, at 1.7 and 2.6 times the measured."}, "notes": ["BoltzTraP2 interpolated the bands from 505 irreducible k-points. The sums over the Fermi surface are at 300 K, without spin–orbit coupling. The plasma frequency is Drude's, unscreened. All electrons are taken to have one mean free path λ, which isn't calculated. Correlations that make electrons heavier are left out."], "structure": {"cell": {"a": 4.399, "b": 10.888, "c": 7.269}, "sites": [["Y", "4c", 0, 0.0714, 0.25], ["Rh", "4c", 0, 0.8006, 0.25], ["Sn", "8f", 0, 0.3592, 0.0421]], "relaxed_in": "r²SCAN", "starting_structure": "a calculated one from the Alexandria database"}, "values": {"plasma_frequency_eV": 3.63, "rms_fermi_velocity_1e5_m_per_s": 5.44, "resistivity_times_mean_free_path_1e-16_ohm_m2": 22.0, "lowest_plasma_frequency_eV": 3.26, "highest_plasma_frequency_eV": 3.81, "resistivity_times_mean_free_path_along_best_axis_1e-16_ohm_m2": 20.9, "resistivity_times_mean_free_path_along_worst_axis_1e-16_ohm_m2": 23.0}, "ground_state": {"method": "r²SCAN", "program": "dft", "energy_above_hull_meV_per_atom": 5, "magnetic_order": "none"}, "notes_on_the_results": {"notes": ["The plasma frequency is 3.81 eV along b, 3.78 along a and 3.26 along c, with a root mean square of 3.63. On their own k-mesh, these sums have 0.37 states per eV and atom at the Fermi level.", "The resistivity times λ is 20.9 × 10⁻¹⁶ Ω m² along a, 22.3 along c and 23.0 along b, with a harmonic mean of 22.0."]}, "run_times": {"this_property": ["r²SCAN single point with band energies (8 atoms, 300 k-points, bands at 102 k-points): 18 s on 4 vCPUs (AMD EPYC).", "r²SCAN single point with band energies, 4 runs (8 atoms, 300 k-points): from 12 s (bands at 228 k-points) to 14 s (bands at 320 k-points) on 16 vCPUs (AMD EPYC), summing to 53 s.", "BoltzTraP2, band interpolation and Boltzmann transport, 3 runs (8 atoms, 5 bands): from 5 s (102 irreducible k-points) to 8 s (505 irreducible k-points) on 4 vCPUs (AMD EPYC), summing to 19 s.", "Together these used 17 vCPU-minutes."]}}